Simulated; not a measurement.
{"formula": "V2O5", "space_group": "C2/m", "property": "core-level binding energy in X-ray photoemission", "of": {"line": "O 1s"}, "method": {"name": "HSE06 without the valence electrons' spin–orbit coupling, with a core electron taken out of one atom in a supercell of 42 atoms, and the valence electrons relaxed (ΔSCF)", "program": "dft", "known_error": "In our tests without moments, this calculation in HSE06 missed 25 measured lines of B to Ti by 0.45 eV on average, mostly on the low side."}, "notes": ["The hole leaves the supercell charged. The DFT code adds 0.50 eV for its periodic images, with the electrons' permittivity of 4.0 to 6.2 that it gives in r²SCAN.", "Counted from the valence band's top, an energy tells as much of that top as of the atom's charge, and a spectrum that is counted from the Fermi level would lie higher.", "The sites of O are numbered as the structure lists them, and a value without a site is the mean over its atoms.", "The energies are the calculation's own, with no measured line to set their scale. In the supercell, the DFT code's search for a lower state of the electrons was off. Satellites, vibrations and surfaces are left out.", "The remaining notes are on the crystal's structure and ground state.", "The gap in r²SCAN+rVV10 is typically 20 to 30% too narrow, by our tests."], "caution": "The crystal's structure or ground state is in some doubt; see the notes after the results.", "values": {"binding_energy_from_the_valence_band_top_eV": 526.59, "binding_energy_from_the_valence_band_top_by_site_eV": {"O1": 526.41, "O2": 526.73, "O3": 526.54}, "counted_from": "the valence band's top"}, "structure": {"cell": {"a": 11.509, "b": 3.539, "c": 4.241, "beta": 90.38}, "sites": [["V", "4i", 0.1483, 0, 0.1091], ["O", "2a", 0, 0, 0], ["O", "4i", 0.1467, 0, 0.4811], ["O", "4i", 0.3186, 0, 0.9988]], "relaxed_in": "r²SCAN+rVV10", "starting_structure": "a calculated one from the Materials Project"}, "ground_state": {"method": "r²SCAN+rVV10", "program": "dft", "energy_above_hull_meV_per_atom": 15, "magnetic_order": "none"}, "notes_on_the_results": {"notes": ["The same calculation in plain r²SCAN gives a mean of 527.95 eV. Part of that difference is the core's own, and alike in all of the element's crystals.", "The remaining notes are on the crystal's structure and ground state.", "The crystal's relaxation began in space group P-1 with 14 atoms in the primitive cell, and ended within 0.03 Å of the higher symmetry of space group C2/m.", "The crystal lies 15 meV per atom above another structure of this formula, one from our own calculations in space group P4/n."]}, "run_times": {"this_property": ["HSE06 single point (7 atoms, 80 k-points): 7 s on 16 vCPUs (AMD EPYC).", "r²SCAN DFPT permittivity and Born charges with their ground state (7 atoms, 192 k-points, further k-points of its own for the field's response): 12 s on 16 vCPUs (AMD EPYC).", "pydefect, image-charge correction: 1 s on 4 vCPUs (AMD EPYC).", "HSE06 ΔSCF core-level binding energy from a ground state and a spin-polarised core-hole run, 3 runs (42 atoms, 16 k-points): 11 to 15 min each on 16 vCPUs (AMD EPYC), summing to 41 min.", "r²SCAN+rVV10 single point (7 atoms, 96 k-points): 8 s on 4 vCPUs (AMD EPYC).", "r²SCAN single point (7 atoms, 96 k-points): 7 s on 4 vCPUs (AMD EPYC).", "r²SCAN ΔSCF core-level binding energy from a ground state and a spin-polarised core-hole run, 3 runs (42 atoms, 16 k-points): 38 to 55 s each on 16 vCPUs (AMD EPYC), summing to 2.4 min.", "Together these used 12 vCPU-hours."]}}